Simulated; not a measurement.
{"material": "Im-3m Nb(110) on Fm-3m Al(110)", "family": "joints between two conductors", "design": {"substrate": "Al", "film": "Nb", "fit": 1}, "method": "One abrupt interface between two stoichiometric slabs in vacuum, at 0 K, with the film strained to the substrate. Indices are on the axes of each space group's standard setting. Each crystal was relaxed beforehand in r²SCAN+rVV10 in VASP. The learned potential PET-MAD ranked its faces and endings, and with D3 chose the arrangement, and but for magnetic metals and some other magnets set the film's thinning and inner displacements and each slab's far face, which DFT holds as they are. r²SCAN+rVV10 in our DFT code (PAW, 480 eV, dipole correction) relaxed up to 6 Å on each side of the interface, and the same atoms of each slab alone, for up to three pairs of endings. The values are those of the pair with the highest work of separation less the cost of its two cuts, which is the potential's less what the bare slabs gain in DFT.", "check_against_measurements": {"summary": "The works were compared with published values for 30 pairs. The 6 pairs of solid elements, whose values rest on estimated surface energies, were 0.27 J/m² off (root mean square), but the 24 of a metal on a carbide, nitride or boride, mostly measured as liquid drops and then raised by 28% (the median by which the solid metals' calculated surface energies exceed their liquids' measured surface tensions), were 1.3 J/m² too high on average, and their differences hardly beat predicting none (1.15 against 1.26 J/m²). The work functions of 41 faces, nearly all of elements, were 0.31 eV off, and 0.11 eV too low on average. Works between other compounds, and the distance, are unchecked. About a fifth of the library was added after this comparison: most of its magnets, ordered alloys and semimetals, every crystal of over 24 atoms, and those with Pr, Nd or a noble gas.", "properties": {"work of separation": {"bar": "missed, with an error in a change of 1.18 J/m², against a bar of 0.45 and 1.44 for predicting no change", "least_change_taken_as_resolved": "1.45 J/m²"}, "contact potential": {"bar": "missed, with an error in a change of 0.41 eV, against a bar of 0.30 and 0.82 for predicting no change", "least_change_taken_as_resolved": "0.45 eV"}}}, "warnings": ["Nothing tests how far the two crystals would react in time, or whether this interface could be grown. Other faces, endings or oxygen contents can give very different values."], "caution": "Some of these results are doubtful; see the notes after them.", "substrate": {"formula": "Al", "space_group": "Fm-3m", "lattice_lengths_A": [3.978, 3.978, 3.978], "face": "(110)", "cells_in_the_ending": 1, "outer_planes_before_relaxing": "Al, Al at 1.4 Å, Al at 2.8 Å", "bare_work_function_eV": 4.2}, "film": {"formula": "Nb", "space_group": "Im-3m", "lattice_lengths_A": [3.294, 3.294, 3.294], "face": "(110)", "cells_in_the_ending": 1, "outer_planes_before_relaxing": "Nb, Nb at 2.3 Å", "note": "The lattice lengths are the unstrained crystal's, and the bare levels the strained film's.", "bare_work_function_eV": 4.76}, "fit": "6 cells of Nb(110) on 4 of Al(110), with [1-1-1] along [1-10], in 44.8 Å² and 66 atoms; the film is strained by −1.4% and −1.4% in the plane and +2.4% along its normal", "values": {"work_of_separation_J_per_m2": 3.62, "shortest_distance_across_A": 2.7, "contact_potential_eV": 0.55}, "standard_errors": {}, "definitions": {"work_of_separation_J_per_m2": "The energy to part the interface into two relaxed slabs, with the film still strained.", "shortest_distance_across_A": "The shortest distance between an atom of the substrate and one of the film.", "contact_potential_eV": "The film's work function less the substrate's, on the bare faces that join."}, "search": ["the learned potential PET-MAD, with D3's dispersion, relaxed 32 placings, and has a work of separation of 3.77 J/m² for this one"], "other_endings": [], "bonding": "shortest distance across 2.70 Å (Nb–Al, the film's atom first); contacts within 1.17 times their covalent radii and 0.7 Å of both atoms' shortest: Nb–Al 49.2 per nm² at 2.70–3.33 Å", "structure": {"cell_A": [[5.625, 0.0, 0.0], [0.0, 7.956, 0.0], [0.0, 0.0, 35.84]], "symbols": "Al Al Al Al Al Al Al Al Al Al Al Al Al Al Al Al Al Al Al Al Al Al Al Al Al Al Al Al Al Al Al Al Al Al Al Al Nb Nb Nb Nb Nb Nb Nb Nb Nb Nb Nb Nb Nb Nb Nb Nb Nb Nb Nb Nb Nb Nb Nb Nb Nb Nb Nb Nb Nb Nb", "substrate_atoms": 36, "positions_from_the_learned_potential_A": [[5.63, 0.0, 6.53], [1.41, 1.99, 7.85], [0.0, 3.98, 9.33], [1.41, 1.99, 10.7], [0.0, 0.0, 12.14], [1.37, 1.94, 13.46], [5.59, 0.13, 15.15], [0.24, 1.36, 17.73], [4.48, 6.84, 17.57], [5.63, 3.98, 6.53], [1.41, 5.97, 7.85], [0.0, 7.95, 9.33], [1.41, 5.96, 10.7], [0.0, 3.98, 12.14], [1.46, 6.02, 13.48], [5.52, 2.84, 15.55], [0.16, 5.43, 15.7], [4.15, 4.03, 17.71], [2.81, 0.0, 6.53], [4.22, 1.99, 7.85], [2.81, 3.98, 9.33], [4.22, 1.99, 10.7], [2.81, 0.0, 12.14], [4.18, 1.94, 13.46], [2.78, 0.12, 15.15], [3.05, 1.36, 17.73], [1.67, 6.84, 17.58], [2.81, 3.98, 6.53], [4.22, 5.97, 7.85], [2.81, 7.95, 9.33], [4.22, 5.96, 10.7], [2.81, 3.98, 12.14], [4.27, 6.02, 13.48], [2.71, 2.84, 15.55], [2.97, 5.43, 15.7], [1.33, 4.03, 17.71], [5.07, 2.88, 29.31], [4.14, 4.21, 27.04], [5.08, 2.88, 24.65], [4.13, 4.22, 22.25], [5.1, 2.87, 19.94], [0.39, 5.53, 29.31], [5.07, 6.86, 27.04], [0.39, 5.53, 24.65], [5.07, 6.84, 22.25], [0.29, 5.55, 19.78], [1.32, 0.23, 29.31], [0.39, 1.55, 27.04], [1.32, 0.23, 24.65], [0.39, 1.56, 22.3], [1.36, 0.23, 19.93], [2.26, 2.88, 29.31], [1.32, 4.21, 27.04], [2.26, 2.88, 24.65], [1.31, 4.22, 22.25], [2.29, 2.87, 19.94], [3.2, 5.53, 29.31], [2.26, 6.86, 27.04], [3.2, 5.53, 24.65], [2.26, 6.84, 22.25], [3.1, 5.55, 19.78], [4.14, 0.23, 29.31], [3.2, 1.55, 27.04], [4.14, 0.23, 24.65], [3.2, 1.56, 22.3], [4.18, 0.23, 19.93]], "relaxed_positions_A": [[5.63, 0.0, 6.53], [1.41, 1.99, 7.85], [0.0, 3.98, 9.33], [1.41, 1.99, 10.7], [0.0, 0.0, 12.14], [1.38, 1.97, 13.53], [5.62, 0.1, 15.19], [0.28, 1.35, 17.87], [4.52, 6.85, 17.72], [5.63, 3.98, 6.53], [1.41, 5.97, 7.85], [0.0, 7.95, 9.33], [1.41, 5.96, 10.7], [0.0, 3.98, 12.14], [1.44, 6.01, 13.56], [5.5, 2.81, 15.69], [0.14, 5.43, 15.84], [4.16, 4.01, 17.81], [2.81, 0.0, 6.53], [4.22, 1.99, 7.85], [2.81, 3.98, 9.33], [4.22, 1.99, 10.7], [2.81, 0.0, 12.14], [4.19, 1.97, 13.53], [2.81, 0.1, 15.19], [3.09, 1.35, 17.87], [1.71, 6.85, 17.72], [2.81, 3.98, 6.53], [4.22, 5.97, 7.85], [2.81, 7.95, 9.33], [4.22, 5.96, 10.7], [2.81, 3.98, 12.14], [4.25, 6.01, 13.56], [2.69, 2.81, 15.69], [2.95, 5.43, 15.84], [1.34, 4.01, 17.81], [5.06, 2.86, 29.37], [4.13, 4.19, 27.1], [5.06, 2.86, 24.71], [4.13, 4.2, 22.34], [5.09, 2.85, 20.06], [0.37, 5.51, 29.37], [5.06, 6.84, 27.1], [0.38, 5.51, 24.71], [5.05, 6.82, 22.34], [0.29, 5.5, 19.92], [1.31, 0.21, 29.37], [0.38, 1.53, 27.1], [1.31, 0.21, 24.71], [0.39, 1.53, 22.4], [1.34, 0.19, 20.07], [2.25, 2.86, 29.37], [1.31, 4.19, 27.1], [2.25, 2.86, 24.71], [1.32, 4.2, 22.34], [2.28, 2.85, 20.06], [3.19, 5.51, 29.37], [2.25, 6.84, 27.1], [3.19, 5.51, 24.71], [2.23, 6.82, 22.34], [3.11, 5.5, 19.92], [4.13, 0.21, 29.37], [3.19, 1.53, 27.1], [4.13, 0.21, 24.71], [3.2, 1.53, 22.4], [4.16, 0.19, 20.07]], "largest_force_eV_per_A": 0.035}, "notes_on_the_results": {"warnings": ["The joined cell has rearranged, moving an atom of Al in Al by 2.0 Å, and another search could end elsewhere."]}, "run_times": ["structure search with the learned potential PET-MAD and D3 (66 atoms): 107 s on 16 vCPUs (AMD EPYC).", "r²SCAN+rVV10 relaxation of a slab in our DFT code, 3 runs (30 to 66 atoms): 22 to 95 s each on 16 vCPUs (AMD EPYC, Intel Xeon).", "r²SCAN+rVV10 single point of a slab in our DFT code, 3 runs (30 to 66 atoms): 17 to 97 s each on 16 vCPUs (AMD EPYC, Intel Xeon)."]}